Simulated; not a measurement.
{"formula": "Ca2Ni2Ga", "space_group": "C2/c", "property": "optical response and colour of a metal", "method": {"name": "r²SCAN", "program": "dft", "known_error": "In our tests on 21 metals, its reflectance near 633 nm missed the measured one by 4 percentage points in the median, but by 19 to 28 in copper, TiN and AuAl₂, and in an earlier test by 38 in VN."}, "notes": ["The spectrum is that of independent particles, without local fields or spin–orbit coupling. The free electrons' damping isn't calculated, but taken as 0.1 eV. The transitions between bands are smeared by 0.1 eV, and their lifetimes, which would smooth peaks and dips, are left out.", "A reflectance is a flat surface's at normal incidence, and the colour is that of its mirror reflection in daylight. They and ε are means over polarisations. The film is free-standing and has that mean ε, and the sunlight is AM1.5G. The sphere is far smaller than the wavelength, and a value for a range is a mean over photon energy. The dip is the lowest clear local minimum from 390 to 750 nm, and its place is only rough.", "The lowest plasmon is taken as the first energy at which ε₁ rises through zero with an ε₂ under 2, or under 5 if that zero is sharp. The strongest peak of energy loss can lie far higher. Over 8 eV ε₁ often grazes zero, so the plasmon can be many eV wide, and another zero could have counted. Its energy hasn't been tested against measurement."], "structure": {"cell": {"a": 9.274, "b": 5.584, "c": 7.517, "beta": 101.97}, "sites": [["Ca", "8f", 0.1496, 0.132, 0.1485], ["Ni", "8f", 0.1307, 0.3648, 0.5031], ["Ga", "4e", 0, 0.6146, 0.25]], "relaxed_in": "r²SCAN", "starting_structure": "a calculated one from the Alexandria database"}, "values": {"unscreened_plasma_energy_of_free_electrons_eV": 2.51, "least_unscreened_plasma_energy_over_polarisations_eV": 1.8, "polarisation_of_plasmon_and_onset": "in the direction in which the crystal conducts best", "lowest_plasmon_eV": 12.0, "interband_onset_eV": null, "reflectance_percent": {"450 nm": 50, "550 nm": 58, "633 nm": 60, "650 nm": 60}, "permittivity_at_633_nm": {"ε1": -6.2, "ε2": 17}, "dip_in_reflectance": {"wavelength_nm": 420, "reflectance_percent": 48}, "interband_ε2": {"0.5 eV": 71, "0.75 eV": 47, "1 eV": 42, "1.25 eV": 29, "1.5 eV": 23, "2 eV": 16, "3 eV": 9.4, "5 eV": 3.9}, "plasmonic_quality_−ε1/ε2_at_633_nm": 0.37, "colour_CIELAB": {"L*": 81, "a*": -1, "b*": 7, "C*": 7}, "sunlight_absorbed_by_an_opaque_piece_percent": 39, "daylight_through_a_10_nm_film_percent": 31, "width_of_hyperbolic_range_eV": 0.0, "absorption_of_a_small_sphere_in_water_um2_per_um3": {"400 to 700 nm": 22, "700 to 1350 nm": 4.9}, "mean_interband_ε2_from_800_to_2500_nm": 40}, "ground_state": {"method": "r²SCAN", "program": "dft", "energy_above_hull_meV_per_atom": 0, "magnetic_order": "none"}, "notes_on_the_results": {"notes": ["The free electrons' plasma energy is 2.51 eV (3.4 at 7° from c, 2.0 nearly perpendicular to the bc plane and 1.8 along b). The plasmon is given for light polarised in the direction in which the crystal conducts best. That polarisation's ε₁ first rises through zero at 6.18 eV, but with an ε₂ of 2.6 that is too damped to count as a plasmon. With such a loss a zero counts only if its width is under a fifth of its energy, and this one's width is 2.57 eV. The lowest zero that is sharp, or has little loss, is the plasmon at 12.00 eV.", "For light polarised in the direction in which the crystal conducts best, the ε₂ of the transitions between bands is already over 1 at 0.3 eV, the lowest energy that is looked at, so no onset is given. A clear window, in which it stays under 1 just above the plasmon, is looked for only where the plasmon lies under 5 eV.", "At 633 nm, by axis, ε is −14 + 15i at 23° from c, −4.7 + 20i at 35° from a and 0.19 + 17i along b. Depending on the polarisation, the reflectance runs from 50 to 70%, a contrast of 20 points.", "The absorption of a small sphere of it in water has no strong, clear peak between 0.5 and 5 eV, but rises to 112 μm² per μm³ by 5 eV. The sphere's plasmon needs ε₁ near −3.5 and a small ε₂.", "From 0.3 eV, the lowest energy that is looked at, to 1.40 eV, ε₁ is negative for one polarisation and positive for another, and that is the widest of several such stretches. But to count as hyperbolic it has to be larger in size than ε₂ in both, and no such range is 0.05 eV wide. Within that stretch it comes nearest at 0.86 eV, where ε is −47 + 67i at 6° from c and 24 + 34i nearly perpendicular to the bc plane."]}, "run_times": {"this_property": ["r²SCAN single point with independent-particle optics (10 atoms, 300 k-points, 150-point k-mesh for the optics, 166 bands, k·p interpolation between the k-points): 2.5 min on 4 vCPUs (AMD EPYC)."]}}